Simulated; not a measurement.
{"formula": "La2RuCu3Ga4", "space_group": "P-4m2", "property": "Bader charges", "method": {"name": "r²SCAN, with Bader's analysis of the density", "program": "our DFT code", "known_error": "In our tests on over 100 crystals, our DFT code's and VASP's mean charges of an element differed by 0.01 e in the median, and by about 0.3 e at most, in perchlorates, where our DFT code's match a calculation with all the electrons."}, "notes": ["Sites are numbered by element in the order of the structure's list, and are given only where an element's atoms differ by 0.05 e or more.", "A Bader charge is not an oxidation state: in a salt it's usually smaller, and in an alloy it also counts how the atoms share the space.", "Our own script averages the atoms' charges, and gives any maximum of the density on a bond between two like atoms of a non-metal or metalloid to those atoms.", "Electrons between the atoms, as in an electride, count as an atom's unless the density has a maximum there."], "structure": {"cell": {"a": 4.22, "c": 10.294}, "sites": [["La", "2g", 0, 0.5, 0.2503], ["Ru", "1a", 0, 0, 0], ["Cu", "1b", 0.5, 0.5, 0], ["Cu", "2g", 0, 0.5, 0.6296], ["Ga", "1c", 0.5, 0.5, 0.5], ["Ga", "1d", 0, 0, 0.5], ["Ga", "2g", 0, 0.5, 0.8732]], "relaxed_in": "r²SCAN", "starting_structure": "a calculated one from the Alexandria database"}, "values": {"mean_charges_e": {"La": 1.53, "Ru": -0.77, "Cu": -0.53, "Ga": -0.18}, "charges_of_unlike_sites_e": {"Cu1": -0.32, "Cu2": -0.64}, "mean_basin_volumes_Å3": {"La": 21.7, "Ru": 20.9, "Cu": 16.6, "Ga": 17.4}}, "ground_state": {"method": "r²SCAN", "program": "our DFT code", "energy_above_hull_meV_per_atom": 27, "magnetic_order": "none"}, "run_times": {"this_property": ["Our DFT code, r²SCAN single point with Bader charges (10 atoms, 486 k-points): 61 s on 4 vCPUs (AMD EPYC)."]}}